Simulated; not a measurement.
{"formula": "CsMnP", "space_group": "P4/nmm", "property": "relaxed structure and formation energy", "method": {"name": "r²SCAN+rVV10", "program": "dft", "known_error": "On layered crystals in our tests, it missed measured formation enthalpies by 0.08 eV per atom and volumes by 1.9% on average. Its competing phases and elements may have used any of our builds. Put on one zero, their energies agreed within 0.13 meV per atom in nine of ten, but about one magnetic run in fifty ended in another state."}, "notes": ["The hull is built from a list of measured and predicted phases of these elements, in the same method. Most of those were relaxed by a learned potential and then loosely by DFT, which in a few left the potential's cell as it was.", "In our tests the cohesive energies of 22 transition metals missed by 0.4 eV per atom on average, and a compound carries its elements' errors in proportion.", "Its gap is called direct or indirect in the zone of the magnetic cell, which is 4 times as large as the crystal's primitive cell and folds its bands.", "Without a U, the gap in r²SCAN+rVV10 of a compound with moments on an open d shell can be several times too narrow.", "r²SCAN+rVV10 can choose the wrong magnetic order, or give one to a crystal that really has none."], "values": {"formation_energy_eV_per_atom": -0.685, "energy_above_hull_meV_per_atom": 0, "cohesive_energy_eV_per_atom": 3.28, "band_gap_eV": 0.89, "gap_is_direct": true, "least_direct_gap_eV": 0.89, "density_g_per_cm3": 4.6, "volume_Å3_per_atom": 26.31, "magnetic_order": "antiferromagnetic", "kind_of_order_is_decided_in_this_method": true, "net_moment_μB_per_formula_unit": 0.0, "dimensions_of_bonding": 2, "is_polar": false, "nearest_neighbours_Å": {"Mn–P": 2.49, "Cs–P": 3.47}, "neighbours": {"Cs": "4 P at 3.47 Å [CsP₄, all to one side, with angles of 75 and 119°; 2 more P at 4.40 to 4.46 Å]", "Mn": "4 P at 2.49 Å and 4 Mn at 2.99 Å [MnP₄ tetrahedron, angles 106 to 116°]", "P": "4 Mn at 2.49 Å and 4 Cs at 3.47 Å [PMn₄Cs₄ square antiprism]"}, "shortest_distances_of_other_pairs_Å": {"Cs–Mn": 3.74}, "lowest_mixture_of_other_formulas": [{"formula": "CsMn2P2", "space_group": "I4/mmm", "share_of_atoms": 0.833, "formation_energy_eV_per_atom": -0.681, "structure_is_from": "the Materials Project"}, {"formula": "Cs", "share_of_atoms": 0.167}], "energy_above_that_mixture_meV_per_atom": -117}, "measured": ["Measured at an unlisted temperature: a = 4.280 Å and c = 8.737 Å (Schucht et al., Zeitschrift für anorganische und allgemeine Chemie 625, 31, 1999; COD 1521905). The relaxed volume is 1.4% smaller. In the measured cell, the relaxed fractional coordinates put every atom within 0.03 Å of its measured place.", "The measured magnetic order is antiferromagnetic, in a pattern that doubles the cell along c, by neutron diffraction (Schucht et al., Zeitschrift für anorganische und allgemeine Chemie, 1999).", "The measured ordered moment of its Mn atoms is 3.55 μB, at 5 K, by neutron diffraction, on a powder (Schucht et al., Zeitschrift für anorganische und allgemeine Chemie, 1999).", "The measured direction of the moments is along c, at 5 K, by neutron diffraction, on a powder (Schucht et al., Zeitschrift für anorganische und allgemeine Chemie, 1999).", "A real order can be non-collinear, or repeat over a longer distance than any of the few arrangements that are calculated.", "An ordered moment that is measured by neutrons includes the orbital part, and in an antiferromagnet is lowered by zero-point fluctuations of the spins, while a calculated one is the spin within a sphere.", "Measured: volume 26.67 Å³/atom (diffraction)."], "structure": {"origin_choice": 2, "cell": {"a": 4.222, "c": 8.854}, "sites": [["Cs", "2c", 0.25, 0.25, 0.3483], ["Mn", "2a", 0.75, 0.25, 0], ["P", "2c", 0.25, 0.25, 0.8519]], "relaxed_in": "r²SCAN+rVV10", "before_relaxation": {"source": "a measured one from the Crystallography Open Database", "space_group": "P4/nmm", "origin_choice": 2, "cell": {"a": 4.28, "c": 8.737}, "sites": [["Cs", "2c", 0.25, 0.25, 0.345], ["Mn", "2a", 0.75, 0.25, 0], ["P", "2c", 0.25, 0.25, 0.85]]}}, "notes_on_the_results": {"notes": ["DFT reaches this structure both by itself and after a learned potential has taken the relaxation's first steps. No distortion of lower symmetry was looked for, except any that an order of spins or orbitals brings, so the crystal may be unstable against one.", "Through its 4 P, Mn shares edges with 4 Mn, and corners with 4 Mn (Mn–P–Mn 116°). That count leaves out Cs.", "The strongest bonds, judged by their lengths, form layers, and the shortest contact between those is Cs–Cs at 4.02 Å.", "The formation energy is relative to bcc Cs, antiferromagnetic δ-Mn (lower in r²SCAN+rVV10 than its usual form) and black P (measured enthalpies usually start from red P or else from white P, which lies higher).", "Another structure of this formula, one from the Materials Project in space group P4/nmm too but 28% larger in volume, lies 25 meV per atom above the crystal.", "The relaxed crystal is itself among the listed phases, one from our own calculations."]}, "run_times": {"relaxation_and_ground_state": ["r²SCAN+rVV10 single point, 28 runs (spin-polarised): from 5 s (6 atoms, 64 k-points) to 17 s (6 atoms, 288 k-points) on 4 vCPUs (AMD EPYC), summing to 4.3 min.", "r²SCAN+rVV10 single point, 19 runs (spin-polarised): from 5 s (12 atoms, 64 k-points, light settings) to 18 s (24 atoms, 72 k-points) on 16 vCPUs (AMD EPYC), summing to 2.7 min.", "r²SCAN+rVV10 relaxation, 11 runs (spin-polarised): from 6 s (6 atoms, 216 k-points, 4 steps) to 74 s (24 atoms, 81 k-points, 17 steps) on 16 vCPUs (AMD EPYC), summing to 4.6 min.", "r²SCAN+rVV10 relaxation (6 atoms, 100 k-points, spin-polarised, 6 steps): 11 s on 4 vCPUs (AMD EPYC).", "r²SCAN+rVV10 single point with band energies, 6 runs (24 atoms, 72 k-points, spin-polarised): from 13 s (bands at 6 k-points) to 30 s (bands at 46 k-points) on 16 vCPUs (AMD EPYC), summing to 1.8 min.", "Together these used 2.7 vCPU-hours."]}}